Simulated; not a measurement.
{"formula": "Zr2TiInO", "space_group": "P4/mmm", "property": "magnetic ground state among collinear orders", "method": {"name": "r²SCAN", "program": "dft", "known_error": "On metals with no moment on V to Ni or in an f shell in our tests, it told rightly whether a magnet has a net moment or is an antiferromagnet in 4 of 7, gave moments to 7 of 18 that have no magnetic order, and made weak magnets' moments several times too large. Its competing phases and elements may have used any of our builds. Put on one zero, their energies agreed within 0.13 meV per atom in nine of ten, but about one magnetic run in fifty ended in another state."}, "notes": ["The moments are spins alone, and a site's is that within a sphere whose radius is about 0.4 of its atom's shortest bond.", "The polarisation is averaged over about 0.1 eV."], "caution": "Some of these results are doubtful; see the notes after them.", "structure": {"cell": {"a": 4.618, "c": 4.001}, "sites": [["Zr", "2e", 0, 0.5, 0.5], ["Ti", "1a", 0, 0, 0], ["In", "1c", 0.5, 0.5, 0], ["O", "1b", 0, 0, 0.5]], "relaxed_in": "r²SCAN", "starting_structure": "a calculated one from the Alexandria database"}, "values": {"magnetic_order": "ferromagnetic", "kind_of_order_is_decided_in_this_method": true, "net_moment_μB_per_formula_unit": 1.04, "magnetisation_T": 0.14, "site_moments_μB": {"Zr": 0.17, "Ti": 0.08}, "spin_polarisation_at_fermi_level_percent": 25, "list_of_orders": [{"order": "parallel spins", "energy_meV_per_magnetic_atom": 0}, {"order": "no moments", "energy_meV_per_magnetic_atom": 11.6}]}, "ground_state": {"method": "r²SCAN", "program": "dft", "energy_above_hull_meV_per_atom": 88}, "notes_on_the_results": {"notes": ["By their coarse meshes of k-points, the list's energies can be several meV off.", "The pairs that O bridges at over 140° are Zr–O–Zr at 4.62 Å (180°). DFT often gives a metal weak moments that the real one lacks, so this one's may not be real.", "This is the lowest state found from eight collinear starts. The list's distances and energies, per Zr, are from rougher runs with fewer k-points, on the structure relaxed from parallel spins. With the two compared states relaxed and with the full k-points, the best other state lies 14.2 meV per Zr higher."]}}